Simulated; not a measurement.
{"formula": "V3Si", "space_group": "Pm-3n", "property": "the elastic constants, and the bulk, shear and Young's moduli", "method": {"name": "small strains, starting from the crystal as relaxed in optB86b-vdW", "program": "VASP 6.6.1", "run_in": "optB86b-vdW", "as_run": ["VASP strained the relaxed crystal, in optB86b-vdW."], "in_general": "The cell is strained slightly along each independent direction, its atoms are relaxed, and the elastic constants are read from the stresses, in the ground state's own method and magnetic order. The moduli are Hill's means for a dense polycrystal at 0 K. They say how a perfect crystal gives at first, and nothing of when it yields or breaks. Our DFT code, VASP or ABINIT gives the forces and stresses, and our own scripts fit the constants to them. Outside our DFT code they also relax the atoms, and they correct VASP's stress for its cutoff."}, "notes": ["VASP strained the relaxed crystal, in optB86b-vdW."], "structure": {"cell": {"a": 4.675}, "sites": [["V", "6c", 0.25, 0, 0.5], ["Si", "2a", 0, 0, 0]], "relaxed_in": "optB86b-vdW", "starting_structure": "a measured one from the Crystallography Open Database"}, "values": {"bulk_modulus_in_GPa": 204, "shear_modulus_in_GPa": 46, "Young's_modulus_in_GPa": 130}, "notes_on_the_results": {"notes": ["Elastic constants in GPa (atoms relaxed under strains of about 2%): C₁₁ = 239, C₁₂ = 186, C₄₄ = 67.3.", "A polycrystal, by Hill's mean: bulk modulus 204 GPa, shear modulus 46.5 GPa, Young's modulus 130 GPa, Poisson's ratio 0.39."]}, "run_times": {"this_calculation": ["The learned potential PET-OMat, finite-difference Hessian to precondition DFT's relaxation, 2 runs (8 atoms): 11 to 16 s each on 4 vCPUs (Intel Xeon).", "VASP, optB86b-vdW relaxation in a fixed cell for the elastic constants, 2 runs (8 atoms, 15×15×15 k-mesh): 24 min (5 steps) and 41 min (6 steps) on 16 vCPUs (AMD EPYC).", "Together these used 17 vCPU-hours."]}}